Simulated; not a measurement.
{"formula": "Bi3TeSe3", "space_group": "P2_1/m", "property": "plasma frequency and Fermi velocity", "method": {"name": "r²SCAN+rVV10", "program": "The DFT code and BoltzTraP2 26.3.1", "known_error": "In our tests on 28 metals, its plasma frequencies missed the measured ones by 13% in the median and were mostly too high, most of all in the magnets Fe and FeSn, at 1.7 and 2.6 times the measured."}, "notes": ["BoltzTraP2 interpolated the bands from 2480 irreducible k-points. The sums over the Fermi surface are at 300 K, without spin–orbit coupling. The plasma frequency is Drude's, unscreened. All electrons are taken to have one mean free path λ, which isn't calculated. Correlations that make electrons heavier are left out."], "caution": "The crystal's structure or ground state is in some doubt; see the notes after the results.", "values": {"plasma_frequency_eV": 4.12, "rms_fermi_velocity_1e5_m_per_s": 7.81, "resistivity_times_mean_free_path_1e-16_ohm_m2": 26.6, "lowest_plasma_frequency_eV": 1.0, "highest_plasma_frequency_eV": 5.61, "resistivity_times_mean_free_path_along_best_axis_1e-16_ohm_m2": 16.0, "resistivity_times_mean_free_path_along_worst_axis_1e-16_ohm_m2": 210}, "structure": {"cell": {"a": 9.175, "b": 4.136, "c": 11.905, "beta": 90.42}, "sites": [["Bi", "2e", 0.1138, 0.25, 0.1387], ["Bi", "2e", 0.6458, 0.25, 0.1451], ["Bi", "2e", 0.6553, 0.25, 0.6107], ["Te", "2e", 0.6237, 0.25, 0.8776], ["Se", "2e", 0.1238, 0.25, 0.8736], ["Se", "2e", 0.1274, 0.25, 0.375], ["Se", "2e", 0.5868, 0.25, 0.3757]], "relaxed_in": "r²SCAN+rVV10", "starting_structure": "a calculated one from the Alexandria database"}, "ground_state": {"method": "r²SCAN+rVV10", "program": "dft", "energy_above_hull_meV_per_atom": 116, "magnetic_order": "none"}, "notes_on_the_results": {"notes": ["The plasma frequency is 5.61 eV along a, 4.31 along b and 1.00 along c, with a root mean square of 4.12. On their own k-mesh, these sums have 0.34 states per eV and atom at the Fermi level.", "The resistivity times λ is 16.0 × 10⁻¹⁶ Ω m² along a, 21.9 along b and 210 along c, with a harmonic mean of 26.6.", "The remaining notes are on the crystal's structure and ground state.", "Started from a learned potential's guess instead, DFT relaxes the crystal into another form, with space group P2_1/m and 30.58 Å³ per atom, which is 13 meV per atom lower, and which the energy above the hull doesn't count."]}, "run_times": {"this_property": ["r²SCAN+rVV10 single point with band energies, 10 runs (14 atoms, 120 k-points): from 20 s (bands at 52 k-points) to 2.0 min (bands at 1,240 k-points) on 16 vCPUs (AMD EPYC), summing to 9.6 min.", "BoltzTraP2, band interpolation and Boltzmann transport, 5 runs (14 atoms, 6 bands): from 6 s (52 irreducible k-points) to 37 s (2,480 irreducible k-points) on 4 vCPUs (AMD EPYC), summing to 69 s.", "Together these used 2.6 vCPU-hours."]}}